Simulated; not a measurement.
{"series": "Ions by the loss of CH3 from the hydroxyl compounds ROH, in the gas", "what_changes": "the group R", "about": "These values are gathered from the members' own records, and the series may have further members that aren't given here. A pair of members is compared in the methods that have both. The methods disagree on it if two put it in opposite orders, each by more than any stated margin, and it's otherwise too close to tell if one is within that margin. Signs are counted likewise. A percentage is null where the mean size is within the margin. Agreement between methods doesn't show that they're right.", "quantities": [{"quantity": "the threshold at 0 K of dissociative attachment, with the electron on what is lost, in eV", "methods_and_checks": ["A threshold is the least energy that an electron has to bring for the parts at rest, with no barrier or resonance calculated, and a negative one means that the step gives out energy. Single points in PySCF, in a triple-zeta basis with diffuse functions (quadruple zeta for CCSD(T)), on ωB97X-D3(BJ) structures, with a shared spin–orbit shift and, unless the value is vertical, zero-point energy. A member may never have been made. Each ion has the lowest form that any start reached. Other isomers weren't searched for, and may lie lower. Thresholds of attachment aren't checked against measurements."], "members": [{"member": "e⁻ + EtOH → CH2OH + CH3⁻", "ωB97M-V": 3.63, "PBE0-D3(BJ)": 3.64, "r²SCAN-D4": 3.45, "B2GP-PLYP-D3(BJ)": 3.63, "CCSD(T)": 3.62}, {"member": "e⁻ + nPrOH → CH2CH2OH + CH3⁻", "ωB97M-V": 3.76, "PBE0-D3(BJ)": 3.76, "r²SCAN-D4": 3.54, "B2GP-PLYP-D3(BJ)": 3.75, "CCSD(T)": 3.73}, {"member": "e⁻ + iPrOH → CH3CHOH + CH3⁻", "ωB97M-V": 3.6, "PBE0-D3(BJ)": 3.58, "r²SCAN-D4": 3.4, "B2GP-PLYP-D3(BJ)": 3.6, "CCSD(T)": 3.62}, {"member": "e⁻ + tBuOH → (CH3)2COH + CH3⁻", "ωB97M-V": 3.56, "PBE0-D3(BJ)": 3.5, "r²SCAN-D4": 3.33, "B2GP-PLYP-D3(BJ)": 3.55, "CCSD(T)": 3.6}], "agreement": {"margin": 0.05, "all methods": {"on_each_member's_sign": {"agree": 4, "disagree": 0}, "on_each_pair's_order": {"agree": 3, "disagree": 0, "too_close_to_tell": 3}}, "PBE0-D3(BJ) against ωB97M-V": {"on_each_member's_sign": {"agree": 4, "disagree": 0}, "on_each_pair's_order": {"agree": 4, "disagree": 0, "too_close_to_tell": 2}, "mean_difference": -0.0175, "mean_absolute_difference_as_percent_of_the_mean_size": 0.6, "mean_absolute_difference_in_changes_between_members_as_percent_of_their_mean_size": 36.5}, "r²SCAN-D4 against ωB97M-V": {"on_each_member's_sign": {"agree": 4, "disagree": 0}, "on_each_pair's_order": {"agree": 4, "disagree": 0, "too_close_to_tell": 2}, "mean_difference": -0.207, "mean_absolute_difference_as_percent_of_the_mean_size": 5.7, "mean_absolute_difference_in_changes_between_members_as_percent_of_their_mean_size": 27.0}, "B2GP-PLYP-D3(BJ) against ωB97M-V": {"on_each_member's_sign": {"agree": 4, "disagree": 0}, "on_each_pair's_order": {"agree": 4, "disagree": 0, "too_close_to_tell": 2}, "mean_difference": -0.005, "mean_absolute_difference_as_percent_of_the_mean_size": 0.1, "mean_absolute_difference_in_changes_between_members_as_percent_of_their_mean_size": 6.3}, "CCSD(T) against ωB97M-V": {"on_each_member's_sign": {"agree": 4, "disagree": 0}, "on_each_pair's_order": {"agree": 3, "disagree": 0, "too_close_to_tell": 3}, "mean_difference": 0.005, "mean_absolute_difference_as_percent_of_the_mean_size": 0.7, "mean_absolute_difference_in_changes_between_members_as_percent_of_their_mean_size": 38.1}}}, {"quantity": "the threshold at 0 K of dissociative ionisation, in eV", "methods_and_checks": ["A threshold is the least energy that an electron has to bring for the parts at rest, with no barrier or resonance calculated, and a negative one means that the step gives out energy. Single points in PySCF, in a triple-zeta basis with diffuse functions (quadruple zeta for CCSD(T)), on ωB97X-D3(BJ) structures, with a shared spin–orbit shift and, unless the value is vertical, zero-point energy. A member may never have been made. Each ion has the lowest form that any start reached. Other isomers weren't searched for, and may lie lower. The check that follows covers only the members that are marked as within it. On 16 measured thresholds of dissociative ionisation (of halomethanes, three hydrides and three carbonyls), ωB97M-V is off by a mean of 0.25 eV (2.1%), which passes the limit of 3% that was set beforehand, as do its trends."], "members": [{"member": "e⁻ + EtOH → CH2OH⁺ + CH3 + 2 e⁻", "note": "It's within the check.", "ωB97M-V": 11.15, "PBE0-D3(BJ)": 11.22, "r²SCAN-D4": 11.06, "B2GP-PLYP-D3(BJ)": 11.1, "CCSD(T)": 11.18}, {"member": "e⁻ + nPrOH → CH2CH2OH⁺ (rearranged) + CH3 + 2 e⁻", "note": "CH2CH2OH⁺ has 1 stretched or broken C–H bond (2.07 Å) and 1 new C–H contact at a bonding distance (1.10 Å). So this value isn't comparable with an intact ion's.", "ωB97M-V": 10.1, "PBE0-D3(BJ)": 10.1, "r²SCAN-D4": 9.88, "B2GP-PLYP-D3(BJ)": 10.06, "CCSD(T)": 10.2}, {"member": "e⁻ + iPrOH → CH3CHOH⁺ + CH3 + 2 e⁻", "note": "It's within the check.", "ωB97M-V": 10.28, "PBE0-D3(BJ)": 10.27, "r²SCAN-D4": 10.08, "B2GP-PLYP-D3(BJ)": 10.24, "CCSD(T)": 10.39}, {"member": "e⁻ + tBuOH → (CH3)2COH⁺ + CH3 + 2 e⁻", "note": "It's within the check.", "ωB97M-V": 9.66, "PBE0-D3(BJ)": 9.6, "r²SCAN-D4": 9.41, "B2GP-PLYP-D3(BJ)": 9.62, "CCSD(T)": 9.83}], "agreement": {"margin": 0.05, "all methods": {"on_each_member's_sign": {"agree": 4, "disagree": 0}, "on_each_pair's_order": {"agree": 6, "disagree": 0}}, "PBE0-D3(BJ) against ωB97M-V": {"on_each_member's_sign": {"agree": 4, "disagree": 0}, "on_each_pair's_order": {"agree": 6, "disagree": 0}, "mean_difference": 0.0, "mean_absolute_difference_as_percent_of_the_mean_size": 0.3, "mean_absolute_difference_in_changes_between_members_as_percent_of_their_mean_size": 8.6}, "r²SCAN-D4 against ωB97M-V": {"on_each_member's_sign": {"agree": 4, "disagree": 0}, "on_each_pair's_order": {"agree": 6, "disagree": 0}, "mean_difference": -0.19, "mean_absolute_difference_as_percent_of_the_mean_size": 1.8, "mean_absolute_difference_in_changes_between_members_as_percent_of_their_mean_size": 10.8}, "B2GP-PLYP-D3(BJ) against ωB97M-V": {"on_each_member's_sign": {"agree": 4, "disagree": 0}, "on_each_pair's_order": {"agree": 6, "disagree": 0}, "mean_difference": -0.0425, "mean_absolute_difference_as_percent_of_the_mean_size": 0.4, "mean_absolute_difference_in_changes_between_members_as_percent_of_their_mean_size": 0.6}, "CCSD(T) against ωB97M-V": {"on_each_member's_sign": {"agree": 4, "disagree": 0}, "on_each_pair's_order": {"agree": 6, "disagree": 0}, "mean_difference": 0.103, "mean_absolute_difference_as_percent_of_the_mean_size": 1.0, "mean_absolute_difference_in_changes_between_members_as_percent_of_their_mean_size": 9.2}}}, {"quantity": "the threshold at 0 K of dissociative attachment, with the electron on what remains, in eV", "methods_and_checks": ["A threshold is the least energy that an electron has to bring for the parts at rest, with no barrier or resonance calculated, and a negative one means that the step gives out energy. Single points in PySCF, in a triple-zeta basis with diffuse functions (quadruple zeta for CCSD(T)), on ωB97X-D3(BJ) structures, with a shared spin–orbit shift and, unless the value is vertical, zero-point energy. A member may never have been made. Each ion has the lowest form that any start reached. Other isomers weren't searched for, and may lie lower. Thresholds of attachment aren't checked against measurements."], "members": [{"member": "e⁻ + EtOH → CH2OH⁻ + CH3", "ωB97M-V": 3.9, "PBE0-D3(BJ)": 3.98, "r²SCAN-D4": 3.75, "B2GP-PLYP-D3(BJ)": 3.89, "CCSD(T)": 3.87}, {"member": "e⁻ + nPrOH → CH2CH2OH⁻ + CH3", "ωB97M-V": 3.17, "PBE0-D3(BJ)": 3.19, "r²SCAN-D4": 2.96, "B2GP-PLYP-D3(BJ)": 3.13, "CCSD(T)": 3.13}, {"member": "e⁻ + iPrOH → CH3CHOH⁻ + CH3", "ωB97M-V": 3.95, "PBE0-D3(BJ)": 4.0, "r²SCAN-D4": 3.76, "B2GP-PLYP-D3(BJ)": 3.93, "CCSD(T)": 3.91}, {"member": "e⁻ + tBuOH → (CH3)2COH⁻ + CH3", "ωB97M-V": 3.72, "PBE0-D3(BJ)": 3.64, "r²SCAN-D4": 3.38, "B2GP-PLYP-D3(BJ)": 3.61, "CCSD(T)": 3.64}], "agreement": {"margin": 0.05, "all methods": {"on_each_member's_sign": {"agree": 4, "disagree": 0}, "on_each_pair's_order": {"agree": 5, "disagree": 0, "too_close_to_tell": 1}}, "PBE0-D3(BJ) against ωB97M-V": {"on_each_member's_sign": {"agree": 4, "disagree": 0}, "on_each_pair's_order": {"agree": 5, "disagree": 0, "too_close_to_tell": 1}, "mean_difference": 0.0175, "mean_absolute_difference_as_percent_of_the_mean_size": 1.6, "mean_absolute_difference_in_changes_between_members_as_percent_of_their_mean_size": 20.2}, "r²SCAN-D4 against ωB97M-V": {"on_each_member's_sign": {"agree": 4, "disagree": 0}, "on_each_pair's_order": {"agree": 5, "disagree": 0, "too_close_to_tell": 1}, "mean_difference": -0.223, "mean_absolute_difference_as_percent_of_the_mean_size": 6.0, "mean_absolute_difference_in_changes_between_members_as_percent_of_their_mean_size": 23.4}, "B2GP-PLYP-D3(BJ) against ωB97M-V": {"on_each_member's_sign": {"agree": 4, "disagree": 0}, "on_each_pair's_order": {"agree": 5, "disagree": 0, "too_close_to_tell": 1}, "mean_difference": -0.045, "mean_absolute_difference_as_percent_of_the_mean_size": 1.2, "mean_absolute_difference_in_changes_between_members_as_percent_of_their_mean_size": 12.7}, "CCSD(T) against ωB97M-V": {"on_each_member's_sign": {"agree": 4, "disagree": 0}, "on_each_pair's_order": {"agree": 5, "disagree": 0, "too_close_to_tell": 1}, "mean_difference": -0.0475, "mean_absolute_difference_as_percent_of_the_mean_size": 1.3, "mean_absolute_difference_in_changes_between_members_as_percent_of_their_mean_size": 6.0}}}]}